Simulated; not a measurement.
{"formula": "Ra3ZnNb2O9", "space_group": "P-3m1", "property": "spin–orbit splittings at the band edges", "method": {"name": "r²SCAN with spin–orbit coupling", "program": "dft", "known_error": "In our tests on 11 semiconductors with no atom heavier than tellurium, r²SCAN's split-off energies were typically 5% under the measured ones (in Carrier and Wei, arXiv:cond-mat/0403409), while its gaps are usually too narrow, and its spin splittings have had only one test against measurement (Sakano et al., arXiv:1205.3005)."}, "notes": ["The bands, and so the gap, were made self-consistent with spin–orbit coupling, with no atom moved.", "The crystal has an inversion, which with time reversal keeps every level twofold, so no band's spins are split.", "The remaining notes are on the crystal's structure and ground state.", "Nearly all the compounds of Ra from which the hull is built are copies of like elements' compounds, so a missing competing phase is likelier than usual.", "In a wide-gap oxide of Ti, V, Nb, Ta, Mo or W, the gap in r²SCAN is typically 0 to 15% below the measured edge of absorption, by our tests."], "values": {"r²SCAN_gap_without_the_coupling_eV": 3.36, "r²SCAN_gap_with_the_coupling_eV": 3.3, "valence_top_at": "A", "conduction_bottom_at": "Γ", "valence_spin_splitting_meV": 0, "valence_spin_splitting_coefficient_α_eV_Å": 0, "conduction_spin_splitting_meV": 0, "conduction_spin_splitting_coefficient_α_eV_Å": 0}, "structure": {"cell": {"a": 5.867, "c": 7.205}, "sites": [["Ra", "1a", 0, 0, 0], ["Ra", "2d", "1/3", "2/3", 0.3351], ["Zn", "1b", 0, 0, 0.5], ["Nb", "2d", "1/3", "2/3", 0.8238], ["O", "3e", 0.5, 0, 0], ["O", "6i", 0.1739, 0.8261, 0.6776]], "relaxed_in": "r²SCAN", "starting_structure": "a guess, made by putting other elements into another crystal's structure, with its cell estimated from like compounds, by learned potentials and a fit to DFT's volumes"}, "ground_state": {"method": "r²SCAN", "program": "dft", "energy_above_hull_meV_per_atom": 0, "magnetic_order": "none"}, "notes_on_the_results": {"notes": ["Without the coupling, the valence edge at A has three levels within 56 meV. With it, the second pair of levels there lies 90 meV lower than the first, and the third 122 meV lower. The closest fit to one threefold level has a split-off energy of 98 meV, with the reverse of the coupling's sign in p orbitals. That doesn't count as a value, since without the coupling another level lies only 88 meV beyond them, and may be among those pairs.", "Without the coupling, the conduction edge at Γ has three levels within 191 meV. With it, the second pair of levels there lies 189 meV higher than the first, and the third 206 meV higher. The closest fit to one threefold level has a split-off energy of 29 meV. That doesn't count as a value, since unrelated levels can fit so small an energy by chance."]}, "run_times": {"this_property": ["r²SCAN+SOC single point with band energies (15 atoms, 4×4×4 k-mesh, with a search for the band edges over many further k-points): 4.2 min on 16 vCPUs (Intel Xeon)."]}}